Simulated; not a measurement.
{"formula": "C14H12MnN2O4S", "space_group": "P-1", "property": "altermagnetism and spin splitting", "method": {"name": "r²SCAN+rVV10", "program": "dft", "known_error": "Its classing of a given order agreed with a second analysis for all 137 antiferromagnets in our tests, so it is as sure as the calculated order and structure."}, "notes": ["The remaining notes are on the crystal's structure and ground state.", "Without a U, the gap in r²SCAN+rVV10 of a compound with moments on an open d shell can be several times too narrow.", "r²SCAN+rVV10 can choose the wrong magnetic order, or give one to a crystal that really has none."], "values": {"is_altermagnet": false, "largest_spin_moment_within_a_sphere_μB": 4.16}, "structure": {"cell": {"a": 7.804, "b": 8.997, "c": 10.309, "alpha": 73.81, "beta": 73.18, "gamma": 80.04}, "sites": [["N", "2i", 0.1256, 0.347, 0.1791], ["N", "2i", 0.2416, 0.6242, 0.1007], ["H", "2i", 0.0216, 0.1674, 0.3398], ["H", "2i", 0.0309, -0.005, 0.1842], ["H", "2i", 0.1272, 0.1055, 0.9234], ["H", "2i", 0.2314, 0.3658, 0.8339], ["H", "2i", 0.2543, 0.0018, 0.6981], ["H", "2i", 0.2911, 0.8092, 0.1589], ["H", "2i", 0.3643, 0.0474, 0.5158], ["H", "2i", 0.3492, 0.7812, 0.5865], ["H", "2i", 0.395, 0.5436, 0.7847], ["H", "2i", 0.4794, 0.9279, 0.9214], ["H", "2i", 0.4632, 0.2117, 0.2674], ["H", "2i", 0.4768, 0.3652, 0.4529], ["Mn", "2i", 0.0919, 0.5102, 0.3213], ["C", "2i", 0.0714, 0.1118, 0.1399], ["C", "2i", 0.0686, 0.2058, 0.2271], ["C", "2i", 0.128, 0.1715, -0.0035], ["C", "2i", 0.1666, 0.2283, 0.5825], ["C", "2i", 0.187, 0.3185, 0.9455], ["C", "2i", 0.1891, 0.4014, 0.0407], ["C", "2i", 0.2676, 0.5507, -0.0015], ["C", "2i", 0.2806, 0.6201, 0.4965], ["C", "2i", 0.3094, 0.0937, 0.6084], ["C", "2i", 0.3151, 0.7566, 0.0718], ["C", "2i", 0.3716, 0.6076, 0.8639], ["C", "2i", 0.4163, 0.7148, 0.5086], ["C", "2i", 0.4196, 0.8213, 0.9403], ["C", "2i", 0.4496, 0.7444, 0.835], ["O", "2i", 0.0517, 0.2606, 0.6875], ["O", "2i", 0.1763, 0.5593, 0.6102], ["O", "2i", 0.178, 0.2991, 0.4567], ["O", "2i", 0.2847, 0.6077, 0.3772], ["S", "2i", 0.4865, 0.1571, 0.6566]], "relaxed_in": "r²SCAN+rVV10", "starting_structure": "a measured one from the Crystallography Open Database"}, "ground_state": {"method": "r²SCAN+rVV10", "program": "dft", "energy_above_hull_meV_per_atom": 197, "magnetic_order": "antiferromagnetic"}, "notes_on_the_results": {"notes": ["In the calculated order, spins are opposed in all of the Mn–Mn pairs at 3.51 Å. The real crystal's pattern can be another.", "It isn't an altermagnet, since an inversion takes one spin's atoms to the other's, which makes the two spins' bands the same at every k-point. None of the orders that were searched is one.", "The remaining notes are on the crystal's structure and ground state.", "Its volume ends 5% smaller than in the measured structure from which it began. The calculation leaves out thermal and zero-point expansion."]}}